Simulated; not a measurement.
{"formula": "C17H15NO4", "space_group": "P1", "property": "Bader charges", "method": {"name": "r²SCAN+rVV10, with Bader's analysis of the density", "program": "our DFT code", "known_error": "In our tests on over 100 crystals, our DFT code's and VASP's mean charges of an element differed by 0.01 e in the median, and by about 0.3 e at most, in perchlorates, where our DFT code's match a calculation with all the electrons."}, "notes": ["Sites are numbered by element in the order of the structure's list, and are given only where an element's atoms differ by 0.05 e or more.", "A Bader charge is not an oxidation state: in a salt it's usually smaller, and in an alloy it also counts how the atoms share the space.", "Our own script averages the atoms' charges, and gives any maximum of the density on a bond between two like atoms of a non-metal or metalloid to those atoms.", "The remaining notes are on the crystal's structure and ground state.", "In a crystal of molecules, the gap in r²SCAN+rVV10 was typically 35 to 45% narrower than by G₀W₀ in our tests."], "structure": {"cell": {"a": 6.147, "b": 7.513, "c": 7.818, "alpha": 69.74, "beta": 87.3, "gamma": 88.88}, "sites": [["C", "1a", 0, 0, 0], ["C", "1a", 0.0355, 0.6569, 0.7414], ["C", "1a", 0.0623, 0.3195, 0.7471], ["C", "1a", 0.0933, 0.4539, 0.8592], ["C", "1a", 0.074, 0.8224, 0.1048], ["C", "1a", 0.1145, 0.9515, 0.4826], ["C", "1a", 0.133, 0.1215, 0.8595], ["C", "1a", 0.1858, 0.7726, 0.5946], ["C", "1a", 0.2548, 0.0715, 0.3513], ["C", "1a", 0.2815, 0.766, 0.0657], ["C", "1a", 0.3399, 0.0589, 0.8233], ["C", "1a", 0.4, 0.716, 0.5719], ["C", "1a", 0.4163, 0.8809, 0.9246], ["C", "1a", 0.4693, 0.0155, 0.332], ["C", "1a", 0.5408, 0.8371, 0.4412], ["C", "1a", 0.78, 0.3574, 0.5171], ["C", "1a", 0.8327, 0.3284, 0.6877], ["H", "1a", 0.1713, 0.3692, 0.6259], ["H", "1a", 0.1971, 0.2086, 0.2647], ["H", "1a", 0.2639, 0.4439, 0.8964], ["H", "1a", 0.4407, 0.149, 0.7104], ["H", "1a", 0.4611, 0.58, 0.6582], ["H", "1a", 0.5804, 0.1127, 0.2329], ["H", "1a", 0.5749, 0.831, 0.8947], ["H", "1a", 0.7074, 0.7924, 0.4278], ["H", "1a", 0.612, 0.3629, 0.4788], ["H", "1a", 0.7058, 0.309, 0.7946], ["H", "1a", 0.8399, 0.4899, -0.0038], ["H", "1a", 0.8382, 0.0452, 0.0281], ["H", "1a", 0.9037, 0.3765, 0.4085], ["H", "1a", 0.9492, 0.9953, 0.5031], ["H", "1a", 0.974, 0.7267, 0.2145], ["O", "1a", 0.2654, 0.5, 0.3241], ["O", "1a", 0.5213, 0.5136, 0.1204], ["O", "1a", 0.8585, 0.7177, 0.7748], ["O", "1a", 0.9605, 0.3994, 0.0198], ["N", "1a", 0.361, 0.5813, 0.177]], "relaxed_in": "r²SCAN+rVV10", "starting_structure": "a measured one from the Crystallography Open Database"}, "values": {"mean_charges_e": {"C": 0.08, "H": 0.11, "O": -0.84, "N": 0.34}, "charges_of_unlike_sites_e": {"C1": 0.01, "C2": 0.98, "C3": 0.04, "C4": 0.54, "C5": 0.02, "C6": -0.04, "C7": -0.01, "C8": -0.03, "C9": -0.02, "C10": 0.22, "C11": -0.02, "C12": -0.03, "C13": -0.01, "C14": -0.04, "C15": -0.02, "C16": -0.08, "C17": -0.09, "H1": 0.06, "H2": 0.09, "H3": 0.04, "H4": 0.07, "H5": 0.06, "H6": 0.06, "H7": 0.15, "H8": 0.05, "H9": 0.06, "H10": 0.03, "H11": 0.61, "H12": 0.07, "H13": 0.07, "H14": 0.08, "H15": 0.1, "O1": -0.5, "O2": -0.52, "O3": -1.19, "O4": -1.17}, "mean_basin_volumes_Å3": {"C": 10.2, "H": 6.0, "O": 16.2, "N": 7.2}}, "ground_state": {"method": "r²SCAN+rVV10", "program": "our DFT code", "energy_above_hull_meV_per_atom": 306, "magnetic_order": "none"}, "notes_on_the_results": {"notes": ["The remaining notes are on the crystal's structure and ground state.", "Its volume ends 9% smaller than in the measured structure from which it began. The calculation leaves out thermal and zero-point expansion."]}, "run_times": {"this_property": ["Our DFT code, r²SCAN+rVV10 single point with Bader charges (37 atoms, 120 k-points): 34 s on 16 vCPUs (Intel Xeon)."]}}